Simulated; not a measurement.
{"material": "amorphous Hf₇₇Si₂₃ oxide", "family": "amorphous high-κ oxides", "design": {"base": "Hf", "second": "Si", "second_percent": 23, "third": null, "third_percent": 0, "fourth": null, "fourth_percent": 0, "nitrogen": 0}, "nominal_atomic_percent": {"Hf": 25.67, "O": 66.67, "Si": 7.67}, "method": "One cell of this glass, which learned potentials quenched from the melt and DFT then relaxed. One cell's values scatter about the glass's. Springs kept the hot anions from pairing. So fast a quench leaves more disorder than a real glass has, and the composition may really crystallise or unmix. VASP then calculated the cells in r²SCAN+rVV10 at one k-point, without spin. A cell counts as relaxed if no force is over 0.15 eV/Å. A learned potential proposes how the ions follow a strain or a field, and directions in which it slides are pinned. That can leave one cell's modulus a fifth too high. The moduli are Voigt's averages, an upper bound. Neighbours are counted within 1.32 times the cation's usual distance to its three nearest anions, and their means are over the cations. The mean bond length averages each kind of bond's median. The formation energy is from the elements' crystals and molecules, whose runs had their own cutoff and k-meshes, with no correction. The electrons' responses are plain r²SCAN's. The spectrum is of independent electrons on a finer mesh, with the empty bands raised by HSE06's shift. Tauc's line is fitted where α is 30,000 to 200,000 per cm, and no gap is given where it ends well below the cells' lowest transitions. The index is at 633 nm, from ε∞ in a finite field, with that spectrum's dispersion.", "check_against_measurements": {"summary": "Against measurements on dense films and bulk glasses of oxides and oxynitrides, this method's mean error, and its root-mean-square error in a change, were: density 1% low and 5% (45 cases); Young's modulus 18% low and 21% (29 cases); index 1% high and 3% (34 cases); dielectric constant κ 3% low and 37% (76 cases); Tauc gap 13% low and 23% (31 cases, and 1 with no value). Over amorphous materials of all sorts, they were 1% high and 2% for 50 bond lengths, and 1% high and 13% for 53 coordination numbers. No formation energy or thermal conductivity was compared.", "properties": {"density": {"bar": "met", "least_change_taken_as_resolved": "12%"}, "Young's modulus": {"bar": "missed, with an error in a change of 21% (23% among films), against a bar of 11% and 64% for predicting no change", "least_change_taken_as_resolved": "26%"}, "refractive index": {"bar": "missed, with an error in a change of 4.1% among films, against a bar of 3.5% and 19% for predicting no change", "least_change_taken_as_resolved": "7%"}, "dielectric constant κ": {"bar": "missed, with an error in a change of 37% (45% among films), against a bar of 15% and 90% for predicting no change", "least_change_taken_as_resolved": "57%"}, "Tauc gap": {"bar": "missed, with an error in a change of 23%, against a bar of 9% and 39% for predicting no change", "least_change_taken_as_resolved": "26%"}, "mean bond length": {"bar": "missed, with an error in a change of 2.7% among films, against a bar of 2% and 22% for predicting no change", "least_change_taken_as_resolved": "4%"}, "mean coordination number": {"bar": "missed, with an error in a change of 13% (15% among films), against a bar of 10% and 69% for predicting no change", "least_change_taken_as_resolved": "17%"}}}, "atoms_in_the_cell": {"Hf": 26, "O": 66, "Si": 7}, "density_g_per_cm3": 7.687, "youngs_modulus_gpa": 96.921, "mean_coordination": 5.667, "mean_bond_length_angstrom": 2.02, "formation_energy_ev_per_atom": -3.542, "static_dielectric_constant": 15.908, "refractive_index": 1.945, "tauc_gap_ev": 5.812, "bulk_modulus_gpa": 89.638, "shear_modulus_gpa": 36.718, "electronic_dielectric_constant": 3.688, "hse06_gap_between_levels_at_gamma_ev": 5.829, "failures": [], "structure_from_the_learned_potential": {"cubic_cell_side_angstrom": 10.878, "positions_angstrom": {"Hf": [[6.671, 6.946, 4.382], [9.31, 7.259, 9.442], [7.755, 9.157, 6.676], [0.914, 3.014, 5.073], [5.82, 4.026, 4.783], [8.549, 0.742, 4.663], [2.671, 0.76, 3.541], [0.449, 10.839, 6.517], [9.501, 2.876, 7.477], [3.748, 5.713, 0.419], [1.508, 3.704, 1.68], [4.844, 9.632, 5.037], [4.482, 7.299, 7.503], [9.674, 7.982, 3.392], [7.322, 5.511, 1.525], [1.06, 7.615, 1.241], [6.032, 1.462, 7.34], [4.32, 2.701, 9.959], [1.052, 10.798, 9.865], [9.132, 5.945, 6.39], [9.038, 2.412, 0.637], [10.413, 10.656, 1.966], [6.863, 4.74, 9.273], [8.677, 0.059, 9.371], [4.989, 8.372, 1.58], [1.335, 5.948, 8.717]], "O": [[4.867, 1.494, 0.59], [1.375, 0.388, 2.142], [9.266, 1.413, 2.453], [5.658, 9.848, 0.51], [1.803, 1.028, 5.267], [8.388, 7.827, 5.15], [10.741, 3.337, 0.741], [2.704, 6.25, 7.138], [8.637, 4.483, 2.697], [10.604, 6.63, 7.735], [9.344, 10.281, 6.218], [5.214, 4.495, 10.496], [3.068, 3.694, 0.432], [9.967, 6.143, 4.481], [8.256, 7.433, 7.692], [3.092, 6.42, 9.631], [5.593, 6.682, 0.865], [9.372, 10.014, 3.638], [3.119, 3.315, 8.406], [1.939, 5.643, 1.495], [8.859, 9.057, 9.876], [5.054, 3.02, 3.163], [4.547, 10.858, 6.651], [8.496, 4.599, 7.953], [5.231, 2.786, 6.159], [7.338, 5.298, 5.473], [9.205, 2.15, 9.34], [0.241, 4.051, 3.42], [10.541, 10.637, 8.428], [7.859, 7.211, 2.677], [3.462, 8.408, 5.889], [0.314, 6.861, 10.247], [5.485, 8.4, 3.502], [7.48, 0.849, 10.826], [0.686, 4.113, 8.951], [0.989, 9.153, 5.663], [1.824, 1.766, 9.92], [7.629, 3.806, 0.357], [5.948, 8.111, 6.152], [4.527, 0.821, 8.888], [4.308, 8.974, 8.542], [2.199, 10.534, 8.073], [2.204, 2.686, 3.304], [6.058, 5.434, 3.148], [3.202, 7.722, 1.298], [6.133, 2.843, 8.808], [4.582, 5.679, 5.416], [0.751, 2.126, 7.426], [6.599, 0.701, 2.283], [7.17, 10.554, 8.084], [3.031, 9.57, 3.87], [10.314, 4.187, 6.119], [10.091, 8.72, 1.494], [1.422, 9.316, 0.125], [4.7, 0.578, 3.908], [7.073, 2.171, 4.285], [6.882, 10.44, 5.256], [7.977, 6.176, 10.439], [0.928, 8.323, 3.283], [10.381, 6.324, 2.078], [10.233, 1.596, 5.41], [10.182, 0.465, 0.081], [2.216, 6.729, 4.574], [5.768, 6.033, 8.274], [7.978, 1.861, 6.731], [2.335, 4.233, 5.591]], "Si": [[6.105, 0.497, 0.74], [2.942, 5.703, 5.59], [1.626, 2.808, 8.661], [5.835, 1.639, 3.35], [10.003, 5.177, 3.159], [3.835, 10.456, 8.085], [2.055, 8.401, 4.65]]}}, "structure_relaxed_by_dft": {"cubic_cell_side_angstrom": 10.838, "positions_angstrom": {"Hf": [[6.625, 6.905, 4.378], [9.267, 7.233, 9.41], [7.705, 9.092, 6.69], [0.926, 2.981, 5.047], [5.799, 3.999, 4.77], [8.521, 0.718, 4.685], [2.679, 0.757, 3.478], [0.452, 10.785, 6.5], [9.512, 2.848, 7.446], [3.745, 5.729, 0.416], [1.525, 3.695, 1.68], [4.825, 9.593, 5.027], [4.437, 7.237, 7.503], [9.61, 7.945, 3.389], [7.248, 5.478, 1.503], [1.027, 7.571, 1.234], [5.998, 1.439, 7.318], [4.324, 2.712, 9.944], [1.036, 10.799, 9.853], [9.105, 5.903, 6.362], [9.027, 2.413, 0.654], [10.386, 10.601, 1.968], [6.865, 4.702, 9.23], [8.63, 0.102, 9.307], [4.916, 8.395, 1.596], [1.326, 5.935, 8.676]], "O": [[4.849, 1.496, 0.625], [1.398, 0.426, 2.048], [9.259, 1.405, 2.468], [5.638, 9.817, 0.486], [1.76, 0.972, 5.181], [8.342, 7.794, 5.142], [10.725, 3.345, 0.724], [2.65, 6.234, 7.081], [8.579, 4.433, 2.671], [10.564, 6.625, 7.7], [9.301, 10.217, 6.236], [5.245, 4.514, 10.512], [3.083, 3.711, 0.434], [9.918, 6.106, 4.453], [8.203, 7.368, 7.673], [3.117, 6.41, 9.55], [5.554, 6.715, 0.901], [9.361, 9.975, 3.658], [3.147, 3.381, 8.388], [1.939, 5.633, 1.5], [8.864, 9.055, 9.785], [5.05, 2.996, 3.136], [4.513, 10.813, 6.638], [8.488, 4.565, 7.914], [5.181, 2.752, 6.131], [7.317, 5.25, 5.449], [9.187, 2.173, 9.315], [0.233, 4.011, 3.4], [10.501, 10.689, 8.405], [7.825, 7.14, 2.675], [3.433, 8.365, 5.851], [0.307, 6.815, 10.21], [5.477, 8.37, 3.493], [7.456, 0.873, 10.781], [0.668, 4.096, 8.883], [0.972, 9.09, 5.644], [1.859, 1.791, 9.878], [7.622, 3.793, 0.326], [5.909, 8.071, 6.147], [4.488, 0.83, 8.877], [4.287, 8.932, 8.521], [2.17, 10.487, 8.051], [2.236, 2.685, 3.299], [5.992, 5.403, 3.139], [3.153, 7.713, 1.261], [6.107, 2.824, 8.789], [4.576, 5.677, 5.408], [0.826, 2.127, 7.361], [6.608, 0.671, 2.288], [7.094, 10.499, 8.072], [3.027, 9.528, 3.819], [10.304, 4.174, 6.089], [9.998, 8.679, 1.487], [1.359, 9.281, 0.123], [4.697, 0.561, 3.892], [7.059, 2.16, 4.293], [6.847, 10.396, 5.261], [7.913, 6.172, 10.404], [0.909, 8.315, 3.254], [10.333, 6.284, 2.059], [10.186, 1.594, 5.452], [10.126, 0.478, 0.091], [2.215, 6.692, 4.504], [5.745, 5.975, 8.227], [7.953, 1.825, 6.746], [2.352, 4.203, 5.548]], "Si": [[6.097, 0.498, 0.742], [2.93, 5.684, 5.544], [1.662, 2.825, 8.608], [5.836, 1.619, 3.343], [9.947, 5.132, 3.134], [3.808, 10.413, 8.076], [2.048, 8.364, 4.62]]}}, "run_times": ["melt and quench on the learned potential PET-MAD-S 1.6 (with VASP's single points, to correct its pressure), 6 runs (99 to 102 atoms): 5,504 to 9,120 s each on 4 vCPUs (AMD EPYC, Intel Xeon).", "r²SCAN+rVV10 relaxation in VASP, 6 runs (99 to 102 atoms): 372 to 850 s each on 16 vCPUs (AMD EPYC).", "r²SCAN response to a field in VASP, 4 runs (99 to 102 atoms): 1,213 to 2,368 s each on 16 vCPUs (AMD EPYC, Intel Xeon).", "r²SCAN+rVV10 force constants in VASP, 4 runs (99 to 102 atoms): 587 to 703 s each on 16 vCPUs (AMD EPYC, Intel Xeon).", "r²SCAN+rVV10 elastic constants in VASP, 6 runs (99 to 102 atoms): 792 to 1,336 s each on 16 vCPUs (AMD EPYC, Intel Xeon).", "HSE06 levels in VASP, 4 runs (99 to 102 atoms): 244 to 331 s each on 16 vCPUs (AMD EPYC, Intel Xeon).", "r²SCAN optical spectrum in VASP, 4 runs (99 to 102 atoms): 431 to 1,361 s each on 16 vCPUs (AMD EPYC, Intel Xeon)."]}